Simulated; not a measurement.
{"formula": "CaCu2S2", "space_group": "P-3m1", "property": "infrared spectrum", "method": {"name": "r²SCAN, from the harmonic vibrations at Γ and the Born charges", "program": "dft", "known_error": "In our tests of r²SCAN on 200 measured infrared and Raman lines of 41 crystals, half of the frequencies were within 1.6% and nine in ten within 7%, soft ones worst, but no intensity was compared with a measurement."}, "notes": ["By symmetry, the optical modes are 2A1g + 2Eg, seen in Raman spectra alone; and 2A2u + 2Eu, seen in infrared spectra alone.", "The lines are at their harmonic, transverse frequencies. Stability away from Γ wasn't calculated. Intensities are areas, averaged over directions and for a mole of the formula as it's written. A relative one has the largest as 100, and is null where symmetry forbids the line. Brackets give the direction of the field that is absorbed. Only the main shares of the kinetic energy are given. A line with no motion named may still stretch bonds.", "The remaining notes are on the crystal's structure and ground state.", "r²SCAN puts Cu's and Ag's filled d levels too high, so such a compound's gap is typically 0.6 to 1.1 eV too narrow, and can close."], "caution": "The crystal's structure or ground state is in some doubt; see the notes after the results.", "values": {"infrared_active_lines": 4, "strongest_line_cm-1": 229, "its_intensity_km_per_mol": 830, "total_intensity_km_per_mol": 1392, "highest_polar_longitudinal_frequency_cm-1": 328, "lines": [{"frequency_cm-1": 74, "symmetry": "Eg", "relative_intensity": null, "raman_active": true, "kinetic_energy": "Cu 88%"}, {"frequency_cm-1": 100, "symmetry": "A1g", "relative_intensity": null, "raman_active": true, "kinetic_energy": "Cu 98%"}, {"frequency_cm-1": 120, "symmetry": "Eu (⊥ c)", "relative_intensity": 2, "raman_active": false, "kinetic_energy": "Cu 43%, Ca 40%, S 18%"}, {"frequency_cm-1": 165, "symmetry": "A2u (∥ c)", "relative_intensity": 5, "raman_active": false, "kinetic_energy": "Cu 45%, S 39%, Ca 16%", "motion": "stretches Cu–S"}, {"frequency_cm-1": 229, "symmetry": "Eu (⊥ c)", "relative_intensity": 100, "raman_active": false, "kinetic_energy": "S 55%, Ca 43%"}, {"frequency_cm-1": 229, "symmetry": "Eg", "relative_intensity": null, "raman_active": true, "kinetic_energy": "S 88%", "motion": "stretches Cu–S"}, {"frequency_cm-1": 257, "symmetry": "A2u (∥ c)", "relative_intensity": 61, "raman_active": false, "kinetic_energy": "Ca 66%, S 33%"}, {"frequency_cm-1": 308, "symmetry": "A1g", "relative_intensity": null, "raman_active": true, "kinetic_energy": "S 98%", "motion": "stretches Cu–S"}]}, "structure": {"cell": {"a": 3.894, "c": 6.506}, "sites": [["Ca", "1a", 0, 0, 0], ["Cu", "2d", "1/3", "2/3", 0.3744], ["S", "2d", "1/3", "2/3", 0.7412]], "relaxed_in": "r²SCAN", "starting_structure": "a measured one from the Crystallography Open Database"}, "ground_state": {"method": "r²SCAN", "program": "dft", "energy_above_hull_meV_per_atom": 17, "magnetic_order": "none"}, "notes_on_the_results": {"notes": ["The Born charges, as means over directions and each element's atoms, are 2.66 for Ca, 0.78 for Cu and −2.11 for S.", "The remaining notes are on the crystal's structure and ground state.", "Only estimates put some other structures of this formula higher, so one may still be lower. They rest partly on a stored DFT result in the DFT code's r²SCAN+rVV10, shifted by a fit to the scale of the DFT code's r²SCAN, and partly on a structure that a learned potential relaxed, and DFT didn't."]}, "run_times": {"this_property": ["r²SCAN DFPT Γ-point phonons, permittivity and Born charges with their ground state (5 atoms, 196 k-points, 196-point k-mesh for the density and further k-points of its own for the field's response): 46 s on 4 vCPUs (AMD EPYC)."]}}